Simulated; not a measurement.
{"formula": "C3H8NO6PZn", "space_group": "P2_1/c", "property": "Bader charges", "method": {"name": "r²SCAN+rVV10, with Bader's analysis of the density", "program": "our DFT code", "known_error": "In our tests on over 100 crystals, our DFT code's and VASP's mean charges of an element differed by 0.01 e in the median, and by about 0.3 e at most, in perchlorates, where our DFT code's match a calculation with all the electrons."}, "notes": ["Sites are numbered by element in the order of the structure's list, and are given only where an element's atoms differ by 0.05 e or more.", "A Bader charge is not an oxidation state: in a salt it's usually smaller, and in an alloy it also counts how the atoms share the space.", "Our own script averages the atoms' charges, and gives any maximum of the density on a bond between two like atoms of a non-metal or metalloid to those atoms.", "The remaining notes are on the crystal's structure and ground state.", "The gap in r²SCAN+rVV10 is typically 20 to 30% too narrow, by our tests."], "structure": {"cell": {"a": 9.252, "b": 5.082, "c": 15.151, "beta": 93.9}, "sites": [["N", "4e", 0.2058, 0.1831, 0.318], ["H", "4e", 0.0664, 0.2017, 0.0173], ["H", "4e", 0.0901, 0.0006, 0.8659], ["H", "4e", 0.1609, 0.0158, 0.4831], ["H", "4e", 0.1787, 0.2495, 0.2544], ["H", "4e", 0.207, -0.0188, 0.3174], ["H", "4e", 0.2481, 0.1743, 0.9929], ["H", "4e", 0.3091, 0.2439, 0.3375], ["H", "4e", 0.4627, 0.7336, 0.5101], ["Zn", "4e", 0.3441, 0.6578, 0.1682], ["C", "4e", 0.047, 0.6608, 0.1488], ["C", "4e", 0.0985, 0.2121, 0.8777], ["C", "4e", 0.1463, 0.2272, 0.4734], ["P", "4e", 0.4742, 0.659, 0.3667], ["O", "4e", 0.0488, 0.0574, 0.6854], ["O", "4e", 0.1569, 0.7074, 0.6275], ["O", "4e", 0.3515, 0.7057, 0.2963], ["O", "4e", 0.384, 0.2112, 0.6529], ["O", "4e", 0.4115, 0.7224, 0.9526], ["O", "4e", 0.5014, 0.6398, 0.6173]], "relaxed_in": "r²SCAN+rVV10", "starting_structure": "a measured one from the Crystallography Open Database"}, "values": {"mean_charges_e": {"N": -1.14, "H": 0.3, "Zn": 1.39, "C": 0.68, "P": 3.87, "O": -1.42}, "charges_of_unlike_sites_e": {"H1": 0.05, "H2": 0.09, "H3": 0.04, "H4": 0.52, "H5": 0.49, "H6": 0.04, "H7": 0.49, "H8": 0.65, "C1": 1.75, "C2": 0.31, "C3": -0.02, "O1": -1.27, "O2": -1.25, "O3": -1.53, "O4": -1.52, "O5": -1.46, "O6": -1.51}, "mean_basin_volumes_Å3": {"N": 11.5, "H": 4.3, "Zn": 10.7, "C": 7.0, "P": 2.8, "O": 16.2}}, "ground_state": {"method": "r²SCAN+rVV10", "program": "our DFT code", "energy_above_hull_meV_per_atom": 78, "magnetic_order": "none"}, "run_times": {"this_property": ["Our DFT code, r²SCAN+rVV10 single point with Bader charges (80 atoms, 60 k-points): 66 s on 16 vCPUs (AMD EPYC)."]}}